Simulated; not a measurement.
{"formula": "SmRhIn", "space_group": "P-62m", "property": "orbital make-up of the electronic states", "method": {"name": "r²SCAN, with Löwdin's projections of the states", "program": "our DFT code", "known_error": "In our tests on 61 crystals, our DFT code and VASP agreed within 0.05 eV on a centre and 1 point on a share nine times in ten, but another choice of orbitals often changes a share by 10 to 60% of itself, and typically moves a centre by 0.1 eV, or by 0.3 for an early metal's d and 0.7 for a metal's p."}, "notes": ["Our DFT code projects the states on free atoms' orbitals, made orthogonal by Löwdin's method, and our own script averages over energy, so counts and shares are approximate.", "A shell's centre is the mean energy of the middle 80% of its filled states, over all its element's atoms, and its marks are the means around their 10% and 90% points. Its count includes its share of the bonds, so a formally empty shell has one too.", "Energies are from the Fermi level, and states are counted down to −12 eV, or −17 for Sm 5d, In 5s and In 5p. A shell may have gaps between its marks, so its centre is a mean and needn't be a level. Weight in a distant band can pull a mark far out, and the centre too.", "Densities of states are of both spins, and are converged to about 5%, except beside narrow peaks and in dips. Those at the Fermi level are averaged over about 0.1 eV, so beside a steep edge they take in its tail.", "The rest of the states lies in shells that aren't named, such as most elements' outer s, or in no orbital, as between the atoms. Most metals' empty p shells aren't projected on, so their neighbours' counts and shares take in part of that weight.", "The d shell of Sm is wide enough to take in part of the neighbours' states, so its weight in the filled states and at the Fermi level can be too high.", "These states are calculated without spin–orbit coupling, which would split In 5p.", "The remaining notes are on the crystal's structure and ground state.", "A real form can lie above another if it is made at high pressure or temperature. DFT can also misrank two forms, as r²SCAN puts rutile above anatase, and hcp Co above bcc.", "Sm is calculated as trivalent, with its 4f electrons held in the core, so their moment and levels are left out. Its PAW file is pslibrary's, regenerated with an added f projector that was set by agreement with VASP."], "caution": "The crystal's structure or ground state is in some doubt; see the notes after the results.", "values": {"filled_shells": {"Sm 5d": {"electrons_per_atom": 2.1, "centre_eV": -2.27, "lower_mark_eV": -5.1, "upper_mark_eV": -0.3}, "Rh 4d": {"electrons_per_atom": 8.5, "centre_eV": -2.16, "lower_mark_eV": -3.2, "upper_mark_eV": -1.2}, "In 5s": {"electrons_per_atom": 1.1, "centre_eV": -5.88, "lower_mark_eV": -7.6, "upper_mark_eV": -2.2}, "In 5p": {"electrons_per_atom": 2.0, "centre_eV": -2.47, "lower_mark_eV": -5.1, "upper_mark_eV": -0.3}}, "states_at_the_fermi_level_per_eV_per_atom": 0.65, "mean_states_per_eV_per_atom_in_ranges_from_the_fermi_level": {"−1.5 to 0 eV": 0.65, "−0.3 to 0 eV": 0.66, "0 to 0.3 eV": 0.57, "0 to 1.5 eV": 0.53}, "shares_at_the_fermi_level_percent": {"Sm 5d": 35, "In 5p": 31, "Rh 4d": 24, "In 5s": 2, "the rest": 8}, "states_at_the_fermi_level_per_eV_per_atom_of_its_element": {"Sm 5d": 0.68, "Rh 4d": 0.48, "In 5s": 0.039, "In 5p": 0.61}}, "structure": {"cell": {"a": 7.541, "c": 3.983}, "sites": [["Sm", "3f", 0.4094, 0, 0], ["Rh", "1a", 0, 0, 0], ["Rh", "2d", "1/3", "2/3", 0.5], ["In", "3g", 0.7477, 0, 0.5]], "relaxed_in": "r²SCAN", "starting_structure": "a measured one from the Crystallography Open Database"}, "ground_state": {"method": "r²SCAN", "program": "our DFT code", "energy_above_hull_meV_per_atom": 6, "magnetic_order_without_4f_moments": "none"}, "notes_on_the_results": {"notes": ["Within 1.5 eV of the Fermi level the density of states, per eV and atom and averaged over about 0.1 eV, is highest (1.06) at −1.25 eV. Within 1.5 eV of the Fermi level it is lowest (0.28) at +1.40 eV.", "The remaining notes are on the crystal's structure and ground state.", "The crystal lies 6 meV per atom above another structure of this formula, one built by analogy with a form of LuRhIn, in space group Pnma."]}, "run_times": {"this_property": ["Our DFT code, r²SCAN single point with density of states (9 atoms, 324 k-points, 1,700-point k-mesh for the density of states): 29 s on 16 vCPUs (AMD EPYC)."]}}